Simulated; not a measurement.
{"formula": "Na2YNpTe4", "space_group": "P2/m", "property": "orbital make-up of the electronic states", "method": {"name": "r²SCAN+rVV10, with Löwdin's projections of the states", "program": "our DFT code", "known_error": "In our tests on 61 crystals, our DFT code and VASP agreed within 0.05 eV on a centre and 1 point on a share nine times in ten, but another choice of orbitals often changes a share by 10 to 60% of itself, and typically moves a centre by 0.1 eV, or by 0.3 for an early metal's d and 0.7 for a metal's p."}, "notes": ["Our DFT code projects the states on free atoms' orbitals, made orthogonal by Löwdin's method, and our own script averages over energy, so counts and shares are approximate.", "A shell's centre is the mean energy of the middle 80% of its filled states, over all its element's atoms, and its marks are the means around their 10% and 90% points. Its count includes its share of the bonds, so a formally empty shell has one too.", "Energies are from the valence-band top, and states are counted down to −12 eV, or −17 for Y 4d, Np 6d, Te 5s and Te 5p. A shell may have gaps between its marks, so its centre is a mean and needn't be a level. Weight in a distant band can pull a mark far out, and the centre too.", "In reality the 5f states of Np are much changed by spin–orbit coupling and by correlation, which are left out, so their figures are only a rough guide.", "The shares of the highest filled and the lowest empty state are means over any states that are degenerate with them. Those within 0.3 eV can differ, since a flatter band nearby can outweigh that state.", "The rest of the states lies in shells that aren't named, such as most elements' outer s, or in no orbital, as between the atoms. Most metals' empty p shells aren't projected on, so their neighbours' counts and shares take in part of that weight.", "The d shells of Y and Np are wide enough to take in part of the neighbours' states, so their weight in the filled states can be too high.", "These states are calculated without spin–orbit coupling, which would split Te 5p, and could mix or swap the make-up of the band edges.", "The remaining notes are on the crystal's structure and ground state.", "A partly filled 5f shell has several states in r²SCAN, and a calculation can end in one that is up to 0.1 eV per atom above the lowest, with another gap and another ranking of the magnetic orders.", "The ground state's moments on neptunium are the spins alone, without the orbital moments that spin–orbit coupling brings. The real moments on neptunium, and their order, may be quite different, or they may vanish.", "The ground state's two gaps alone don't show whether spin–orbit coupling has inverted the bands.", "With moments on an open 5f shell, the gap in r²SCAN+rVV10 was typically one to two thirds of HSE06's in our tests, both without spin–orbit coupling, which may narrow them.", "With spin–orbit coupling a gap in r²SCAN+rVV10 is usually too narrow, unless the bands are inverted, so it needn't be nearer the real one than the gap without.", "r²SCAN+rVV10 can choose the wrong magnetic order, or give one to a crystal that really has none."], "caution": "The crystal's structure or ground state is in some doubt; see the notes after the results.", "structure": {"cell": {"a": 7.741, "b": 4.455, "c": 7.846, "beta": 109.06}, "sites": [["Na", "1a", 0, 0, 0], ["Na", "1e", 0.5, 0.5, 0], ["Y", "1f", 0, 0.5, 0.5], ["Np", "1g", 0.5, 0, 0.5], ["Te", "2m", 0.2401, 0, 0.7368], ["Te", "2n", 0.2469, 0.5, 0.2596]], "relaxed_in": "r²SCAN+rVV10", "starting_structure": "a calculated one from the Alexandria database"}, "values": {"filled_shells": {"Y 4d": {"electrons_per_atom": 1.8, "centre_eV": null, "lower_mark_eV": null, "upper_mark_eV": -1.5}, "Np 6d": {"electrons_per_atom": 2.0, "centre_eV": null, "lower_mark_eV": null, "upper_mark_eV": -1.7}, "Np 5f": {"electrons_per_atom": 4.2, "centre_eV": -0.54, "lower_mark_eV": -1.6, "upper_mark_eV": -0.2}, "Te 5s": {"electrons_per_atom": 1.7, "centre_eV": -10.65, "lower_mark_eV": -11.0, "upper_mark_eV": -10.0}, "Te 5p": {"electrons_per_atom": 4.8, "centre_eV": -2.24, "lower_mark_eV": -3.4, "upper_mark_eV": -1.2}}, "shares_within_0.3_eV_of_the_valence_band_top_percent": {"Np 5f": 71, "Te 5p": 25, "Y 4d": 2, "Np 6d": 1, "the rest": 1}, "shares_within_0.3_eV_of_the_conduction_band_bottom_percent": {"Y 4d": 41, "Np 6d": 34, "Np 5f": 8, "Te 5p": 8, "the rest": 10}, "shares_of_the_highest_filled_state_percent": {"Np 5f": 57, "Te 5p": 42, "the rest": 1}, "shares_of_the_lowest_empty_state_percent": {"Y 4d": 46, "Np 6d": 37, "Te 5p": 8, "the rest": 9}}, "ground_state": {"method": "r²SCAN+rVV10", "program": "our DFT code", "energy_above_hull_meV_per_atom": 2, "magnetic_order": "antiferromagnetic", "kind_of_order_is_decided_in_this_method": false}, "notes_on_the_results": {"notes": ["Part of Y 4d lies far down, among the s bands, which pull its lower mark down to −8.9 eV, and can pull its centre too, which comes out at −2.86 eV, so neither is given as a value.", "Part of Np 6d lies far down, among the s bands, which pull its lower mark down to −10.6 eV, and can pull its centre too, which comes out at −3.35 eV, so neither is given as a value.", "The remaining notes are on the crystal's structure and ground state.", "Its orders lie further apart than couplings of spins could put them, mostly by their fillings of the 5f orbitals, so the order is in doubt."]}, "run_times": {"this_property": ["Our DFT code, r²SCAN+rVV10 single point with density of states (16 atoms, 4×4×4 k-mesh, 9×9×9 k-mesh for the density of states, spin-polarised): 7.3 min on 16 vCPUs (Intel Xeon)."]}}